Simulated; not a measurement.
{"formula": "LaRh2Zn4", "space_group": "P4_2/mnm", "property": "optical response and colour of a metal", "method": {"name": "r²SCAN", "program": "dft", "known_error": "In our tests on 21 metals, its reflectance near 633 nm missed the measured one by 4 percentage points in the median, but by 19 to 28 in copper, TiN and AuAl₂, and in an earlier test by 38 in VN."}, "notes": ["The spectrum is that of independent particles, without local fields or spin–orbit coupling. The free electrons' damping isn't calculated, but taken as 0.1 eV. The transitions between bands are smeared by 0.1 eV, and their lifetimes, which would smooth peaks and dips, are left out.", "A reflectance is a flat surface's at normal incidence, and the colour is that of its mirror reflection in daylight. They and ε are means over polarisations. The film is free-standing and has that mean ε, and the sunlight is AM1.5G. The sphere is far smaller than the wavelength, and a value for a range is a mean over photon energy.", "r²SCAN misplaces the f levels of La, so the transitions from or to them are unreliable.", "The lowest plasmon is taken as the first energy at which ε₁ rises through zero with an ε₂ under 2, or under 5 if that zero is sharp. The strongest peak of energy loss can lie far higher. Over 8 eV ε₁ often grazes zero, so the plasmon can be many eV wide, and another zero could have counted. Its energy hasn't been tested against measurement."], "values": {"unscreened_plasma_energy_of_free_electrons_eV": 4.74, "least_unscreened_plasma_energy_over_polarisations_eV": 4.27, "polarisation_of_plasmon_and_onset": "along c", "lowest_plasmon_eV": 11.72, "interband_onset_eV": null, "reflectance_percent": {"450 nm": 55, "550 nm": 59, "633 nm": 57, "650 nm": 58}, "permittivity_at_633_nm": {"ε1": -2.8, "ε2": 20}, "interband_ε2": {"0.5 eV": 32, "0.75 eV": 39, "1 eV": 44, "1.25 eV": 36, "1.5 eV": 27, "2 eV": 21, "3 eV": 13, "5 eV": 7.4}, "plasmonic_quality_−ε1/ε2_at_633_nm": 0.14, "colour_CIELAB": {"L*": 81, "a*": -2, "b*": 3, "C*": 3}, "sunlight_absorbed_by_an_opaque_piece_percent": 38, "daylight_through_a_10_nm_film_percent": 22, "width_of_hyperbolic_range_eV": 0.0, "absorption_of_a_small_sphere_in_water_um2_per_um3": {"400 to 700 nm": 16, "700 to 1350 nm": 4.5}, "mean_interband_ε2_from_800_to_2500_nm": 37}, "structure": {"cell": {"a": 7.672, "c": 4.034}, "sites": [["La", "2a", 0, 0, 0], ["Rh", "4f", 0.2884, 0.2884, 0], ["Zn", "8i", 0.1468, 0.5929, 0]], "relaxed_in": "r²SCAN", "starting_structure": "a calculated one from the Alexandria database"}, "ground_state": {"method": "r²SCAN", "program": "dft", "energy_above_hull_meV_per_atom": 40, "magnetic_order": "none"}, "notes_on_the_results": {"notes": ["The free electrons' plasma energy is 4.74 eV (4.3 across c and 5.6 along c). The plasmon is given for light polarised along c, where the crystal conducts best. That polarisation's ε₁ first rises through zero at 6.58 eV, but with an ε₂ of 4.3 that is too damped to count as a plasmon. With such a loss a zero counts only if its width is under a fifth of its energy, and this one's width is 2.59 eV. The lowest zero that is sharp, or has little loss, is the plasmon at 11.72 eV.", "Up to 8 eV, the mean ε₂ of the transitions between bands has a local peak of 45 at 0.9 eV. For light polarised along c, the ε₂ of the transitions between bands is already over 1 at 0.3 eV, the lowest energy that is looked at, so no onset is given. A clear window, in which it stays under 1 just above the plasmon, is looked for only where the plasmon lies under 5 eV.", "At 633 nm, depending on the polarisation, it reflects 54% across c and 61% along c, a contrast of 7 points.", "The absorption of a small sphere of it in water has no strong, clear peak between 0.5 and 5 eV, but rises to 72 μm² per μm³ by 5 eV. The sphere's plasmon needs ε₁ near −3.5 and a small ε₂.", "From 0.67 eV to 0.99 eV, ε₁ is negative for one polarisation and positive for another, and that is the widest of several such stretches. But to count as hyperbolic it has to be larger in size than ε₂ in both, and no such range is 0.05 eV wide. Within that stretch it comes nearest at 0.80 eV, where ε is 7.4 + 45i across c and −20 + 45i along c."]}, "run_times": {"this_property": ["r²SCAN single point with independent-particle optics (14 atoms, 252 k-points, 63-point k-mesh for the optics, 211 bands, k·p interpolation between the k-points): 80 s on 4 vCPUs (AMD EPYC)."]}}